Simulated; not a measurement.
{"fragment": "MoO(OH)Br2", "formula": "MoHO2Br2", "face": "tetragonal MoSi₂(112)", "about": "Part of a network of reactions for the thermal atomic layer deposition of MoSi2 on itself. The slab was cut from the crystal at rev-vdW-DF2's lattice (a = 3.215, c = 7.867 Å), and is 8.3 Å thick, with its lowest 57% of atoms held and Si outermost. In rev-vdW-DF2 it had the lowest surface energy of 19 endings of 9 low-index faces that aren't polar, each in its smallest cell, at chemical potentials midway between those of the film's equilibria with its two neighbouring solids. In rev-vdW-DF2's tests of this slab with Cl, CO and an adatom, a finer k-mesh than the energies' moved an energy of adsorption by up to 0.02 eV (1.8%), a wider cell (where the site was the same) by 0.03 eV (2.3%), and more held layers by 0.09 eV (7.4%), where the percentages are of those energies' mean size. Its outer atoms shift off their symmetric places, in patterns that lie within 0.02 eV a cell of one another. The film is taken to be this form of the crystal, though it may grow in another, or be amorphous.", "method": "Plane-wave PAW DFT. rev-vdW-DF2 made the structures and vibrations, from starts that learned potentials proposed, and r²SCAN+rVV10, optB88-vdW and RPBE are single points on those structures. optB88-vdW is close kin to rev-vdW-DF2, so their agreement shows little, and RPBE has no dispersion, so it binds large fragments too weakly. A star marks what is adsorbed. Each fragment is alone in its cell on a clean face, where a film that grows is crowded and rough. Energies are electronic, with no zero-point energy unless they say so. The slab is Mo24Si60, with its lowest 48 atoms held, in a cell of 1.24 nm² by 25 Å, with a dipole correction. Its k-mesh is 2×2 shifted for structures and 3×3 for energies, which are extrapolated from a Gaussian smearing of 0.2 eV. Each energy had a search for lower electronic states. rev-vdW-DF2's also tested for a magnet, and the other methods have spin only where it found one. Free molecules and solids were relaxed in rev-vdW-DF2 too, in cells and meshes of their own, and each method has one cutoff for them and the slab. Atoms count as bonded within 1.22 times the sum of their covalent radii plus 0.1 Å, and hollows of different stacking aren't told apart. Wavenumbers are with the slab held still, so by the reduced mass the stretch of a bond to one of its atoms is too low, by up to about half where that atom is much the lighter.", "search": "The learned potential PET-MAD relaxed 64 starts, which were made by docking it at random sites. It then tried 32 changes to the lowest. Another learned potential relaxed 96 more starts. DFT relaxed 7 of the proposed structures. Its state came from none of those searches' starts, but from a second search or a saddle's descent.", "known_errors": ["Against 9 binding energies of H, O and small molecules on Ru, Rh and Ir, derived from measurements, the mean absolute error was 0.33 eV (29% of the mean size) in rev-vdW-DF2, 0.49 (43%) in r²SCAN+rVV10, 0.33 (29%) in optB88-vdW and 0.29 (25%) in RPBE. In rev-vdW-DF2, all of them were too strong. RPBE's error is mostly that of NH₃ and two alkanes, which it binds too weakly or not at all. In rev-vdW-DF2, 7 differences between them of over 0.2 eV (0.61 on average) were 25% off, and 100% had the right sign. So rev-vdW-DF2 missed our pass mark (0.2 eV and 25%, with differences under 50% off and 85% right in sign). Trends between faces are barely tested. No measured case had a halogen, a precursor or a large ligand, or was on Mo or a compound.", "In all 26 whole reactions that were checked against tabulated enthalpies (of metal halides, carbonyls and RuO₄), all four methods put the way from the gaseous precursor to the film too far uphill, by a mean 1.6 to 1.9 eV a molecule (47% to 57% of the mean size). Their spread doesn't show this error, and how it's shared among the steps is unknown.", "A random 75 early fragments were searched again, about three times as hard and from another seed. In rev-vdW-DF2 that found a state over 0.1 eV lower (3% of a mean formation energy) in 6 of them, by at most 0.8 eV. The larger ones among them had had about 50 to 65 starts on PET-MAD, where later ones have 112."], "first_starts_that_became_something_else_on_PET-MAD": {"MoO(OH)Br* + Br*": 15, "MoOBr* + OH* + Br*": 4, "MoOBr2* + OH*": 4, "Mo(OH)Br2* + O*": 3, "others": 2}, "formation_energy_eV": {"reaction": "Mo(solid) + 2 HBr(g) + 2 H2O(g) → MoO(OH)Br2* + 2.5 H2(g)", "rev-vdW-DF2": -4.06, "r²SCAN+rVV10": -4.46, "optB88-vdW": -4.34, "RPBE": -2.55, "range": "1.91 eV, 50% of their mean size (0.40 eV without RPBE)", "signs": "agree"}, "in_rev-vdW-DF2": {"bonded": "Mo to 2 Mo and 5 Si; Br to 1 Si; O to 1 Si; O to 1 Mo and 1 Si", "bonds_to_the_slab_Å": {"Mo1–Si(s)": [2.52, 2.59, 2.61, 2.63, 2.64], "Mo1–Mo(s)": [3.1, 3.18], "Br2–Si(s)": [2.36], "O4–Si(s)": [1.74], "O6–Si(s)": [1.7], "O6–Mo(s)": [2.14]}, "own_bonds_Å": {"Mo1–Br2": 2.8, "Mo1–Br3": 2.66, "Mo1–O4": 2.33, "O4–H5": 0.99, "Mo1–O6": 2.11}, "bader_charge_e": -2.38, "bader_charges_e": {"Mo1": 0.81, "Br2": -0.54, "Br3": -0.53, "O4": -1.34, "H5": 0.58, "O6": -1.35}, "work_function_eV": {"clean": 4.58, "with_it": 5.0}, "d_band_centre_of_the_bonded_atoms_when_clean_eV": -0.28, "largest_move_of_a_slab_atom_Å": 0.49, "poses_and_their_eV_above_it_on_the_structures_mesh": [["Mo to 2 Mo and 5 Si; Br to 1 Si; O to 1 Si; O to 1 Mo and 1 Si", 0.0], ["Mo to 2 Mo and 5 Si; Br to 1 Si; O to 1 Si; O to 1 Mo and 1 Si", 0.05], ["Mo to 1 Mo and 3 Si; O to 1 Si (×2)", 0.46], ["Mo to 2 Mo and 5 Si; Br to 1 Si; O to 1 Mo and 1 Si; O to 1 Si", 0.57], ["Mo to 1 Mo and 4 Si; Br to 1 Si; O to 1 Si (×2)", 0.67], ["Mo to 1 Mo and 1 Si; O to 1 Si", 0.84], ["Mo to 2 Si; Br to 1 Si; O to 1 Si", 0.95]], "structure_Å": "Mo1 0.00 0.00 0.74; Br2 0.74 -2.06 2.48; Br3 0.34 1.81 2.67; O4 -2.09 0.26 1.74; H5 -1.82 0.97 2.39; O6 2.02 0.55 0.45; Si(s) -0.10 -0.02 -1.77; Mo(s) -0.91 2.37 -1.17; Mo(s) 2.32 -0.85 -1.14; Si(s) 1.42 1.87 -0.44; Si(s) -1.65 -1.66 -0.49; Si(s) -2.39 0.77 0.11; Si(s) 0.70 -2.44 0.15"}, "run_times": ["a search for a fragment's poses with the learned potential PET-MAD (90 atoms): 359 s on 16 vCPUs (AMD EPYC).", "relaxations with a learned potential, and not DFT (90 atoms): 17 s on one shared H100.", "rev-vdW-DF2 relaxation of a slab, 8 runs (84 to 90 atoms): 23 to 234 s each on 16 vCPUs (AMD EPYC, Intel Xeon).", "rev-vdW-DF2 single point on a slab, with a search for lower electronic states, 3 runs (84 to 90 atoms): 16 to 317 s each on 16 vCPUs (AMD EPYC).", "r²SCAN+rVV10 single point on a slab, with a search for lower electronic states, 2 runs (84 to 90 atoms): 92 to 157 s each on 16 vCPUs (AMD EPYC).", "optB88-vdW single point on a slab, with a search for lower electronic states, 2 runs (84 to 90 atoms): 29 to 34 s each on 16 vCPUs (AMD EPYC).", "RPBE single point on a slab, with a search for lower electronic states, 2 runs (84 to 90 atoms): 27 to 41 s each on 16 vCPUs (AMD EPYC).", "rev-vdW-DF2 force constants of an adsorbate by finite differences in the DFT code (90 atoms): 541 s on 16 vCPUs (AMD EPYC)."]}